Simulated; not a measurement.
{"formula": "Cs3ZnH5", "space_group": "I4/mcm", "property": "point defect", "of": {"defect": "Mg on Zn's site"}, "method": {"name": "HSE06 supercell at one k-point, with the atoms held where r²SCAN left them after a search in PBEsol, and corrected for its size", "program": "VASP 6.6.1, with our DFT code for the band gap and the permittivities, and pydefect 0.10.1 for the correction"}, "notes": ["Charges from +2 to −2 were calculated, in a supercell of 72 atoms whose images lie 11.7 Å apart. There, at one mean-value k-point, away from Γ, VASP relaxed 16 defect structures with PBEsol, and then, with r²SCAN, the best at each charge that the defect held. A relaxation stops, often at its first step in the second functional, once it is predicted to gain under 4 meV more in the first or 8 meV in the second, and that gain is counted. One that runs out of steps may have up to 50 meV left. The size correction (after Kumagai and Oba) uses a static permittivity of 8.0 to 8.6 by axis.", "The remaining notes are on the crystal's structure and ground state.", "The gap in r²SCAN is typically 20 to 30% too narrow, by our tests."], "caution": "Some of these results are doubtful; see the notes after them.", "structure": {"cell": {"a": 8.246, "c": 12.206}, "sites": [["Cs", "4a", 0, 0, 0.25], ["Cs", "8h", 0.1781, 0.6781, 0], ["Zn", "4b", 0, 0.5, 0.25], ["H", "4c", 0, 0, 0], ["H", "16l", 0.1149, 0.6149, 0.3297]], "relaxed_in": "r²SCAN", "starting_structure": "a calculated one from the Materials Project"}, "values": {"host_band_gap_eV": 3.71, "stable_charges": [2, 0], "transition_levels": [{"charges": "+2/0", "above_valence_band_eV": 0.75, "below_conduction_band_eV": 2.95}]}, "ground_state": {"method": "r²SCAN", "program": "our DFT code", "energy_above_hull_meV_per_atom": 0, "magnetic_order": "none"}, "notes_on_the_results": {"notes": ["VASP then ran HSE06 on three of the defect's structures and on the perfect cell, with the atoms held. Those are the states that were stable in r²SCAN or might become so, and the hybrid hasn't tested any other charge. The valence-band top is the perfect cell's highest level, moved by r²SCAN's step from its k-point to the true top, and the gap of 3.7 eV is HSE06's by our DFT code.", "As the Fermi level rises through the gap, the defect's charge goes from +2 to 0. (+2/0) lies 0.75 eV above the valence-band top and 2.95 eV below the conduction-band bottom. It takes more than one electron at once (negative U), and there the charge +1 lies 1.58 eV higher. No negative state was found to be stable in the gap.", "Counting from the valence-band top, the study from r²SCAN's energies, in the same gap, has (+2/0) at 0.76 eV.", "At a charge of 0, it has 4 H at 1.85 Å, where Zn had 4 H at 1.66 Å. At a charge of +2, it has 4 H at 1.81 to 1.98 Å, where Zn had 4 H at 1.66 Å (of which 2 H are now 2.55 to 2.65 Å away), and lies 2.0 Å off the site, and one H atom has moved 2.5 Å off its site, and two H have formed a bond of 0.77 Å.", "At a charge of +2, HSE06 leaves a force of 1.0 eV/Å, net of any in the perfect cell, on an atom, so that state might gain up to some tenths of an eV by relaxing.", "At a charge of +2 it has moved so far that it is really an interstitial beside a vacancy. An electron that might trap itself beside it wasn't sought. This Mg has no valence electron left to give once the defect's charge is 0, so at +2 the further holes are on the host's atoms. Only the nearest neighbours are listed, so longer bonds may be left out.", "HSE06 often makes so wide a gap too narrow, by a few tenths of an eV or, in the widest, by over 2 eV, so levels may lie further from one edge or both than is given, and one just inside the true gap may be missed."], "on_the_method": {"known_error": "This sort of defect wasn't checked systematically, but donors' levels deeper than 0.1 eV were 0.3 eV from measured ones on average, and anion vacancies' 0.5 eV."}}, "run_times": {"this_property": ["Our DFT code, r²SCAN single point (18 atoms, 3×3×3 k-mesh): 7 s on 4 vCPUs (AMD EPYC).", "Our DFT code, HSE06 single point (18 atoms, 16 k-points): 36 s on 16 vCPUs (AMD EPYC).", "Our DFT code, r²SCAN single point with band energies (18 atoms, 75 k-points, bands at 4 k-points): 10 s on 4 vCPUs (AMD EPYC).", "Our DFT code, r²SCAN DFPT Γ-point phonons, permittivity and Born charges with their ground state (18 atoms, 3×3×3 k-mesh, further k-points of its own for the field's response): 28 s on 16 vCPUs (AMD EPYC).", "pydefect, finite-size charge corrections, 23 runs: 2 to 5 s each on 4 vCPUs, summing to 60 s.", "Its runs, timed or not, include those on the perfect crystal, and the semilocal search for the defect's structures."]}}